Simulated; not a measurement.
{"series": "Capture at the levels of Pt_Ga in wurtzite GaN", "what_changes": "the charge", "about": "These values are gathered from the members' own records, and the series may have further members that aren't given here. A pair of members is compared in the methods that have both. The methods disagree on it if two put it in opposite orders, each by more than any stated margin, and it's otherwise too close to tell if one is within that margin. Signs are counted likewise. A percentage is null where the mean size is within the margin. Agreement between methods doesn't show that they're right.", "quantities": [{"quantity": "the level above the valence band, in eV", "methods_and_checks": ["DFT, in supercells of 120 to 224 sites, with the screened hybrid HSE06, r²SCAN with 1/ε∞ of exact exchange (DD-r²SCAN), the middle-range hybrid HISS and plain r²SCAN. Each has its own band edges and its own curves, along the line between the two charges' minima. A small v is a vacancy. HSE06's levels passed their lab check, missing 55 measured ones, mostly in Si, Ge and GaN, by 0.13 eV on average (10% of the gap), while HISS's and r²SCAN's failed it. HSE06's differences within a host missed by 0.14 eV, nearly their own mean size, its only three in oxides were about 0.4 eV too shallow, and no gate oxide or silicon nitride was checked."], "members": [{"member": "(+2/+1)", "HSE06": 0.42, "DD-r²SCAN": 0.57, "HISS": 0.56, "r²SCAN": 0.08}, {"member": "(+1/0)", "HSE06": 1.01, "DD-r²SCAN": 1.14, "HISS": 1.18, "r²SCAN": 0.63}, {"member": "(0/-1)", "note": "Its own record has further notes.", "DD-r²SCAN": 2.63, "HISS": 2.72, "r²SCAN": 1.91}, {"member": "(-1/-2)", "note": "Its own record has further notes. It's outside the gap in r²SCAN.", "HSE06": 3.06, "DD-r²SCAN": 3.32, "HISS": 3.5, "r²SCAN": 2.54}]}, {"quantity": "the mean of the two charges' relaxation energies, in eV", "methods_and_checks": ["DFT, in supercells of 120 to 224 sites, with the screened hybrid HSE06, r²SCAN with 1/ε∞ of exact exchange (DD-r²SCAN), the middle-range hybrid HISS and plain r²SCAN. Each has its own band edges and its own curves, along the line between the two charges' minima. A small v is a vacancy. These missed their lab check: 20 in HSE06, mostly in GaN, were too large by 0.17 eV on average (53% of their mean), as an offset and not a factor, though changes within a host were good to 28%."], "members": [{"member": "(+2/+1)", "HSE06": 0.53, "DD-r²SCAN": 0.53, "r²SCAN": 0.42}, {"member": "(+1/0)", "HSE06": 0.56, "DD-r²SCAN": 0.57, "HISS": 0.62, "r²SCAN": 0.49}, {"member": "(0/-1)", "note": "Its own record has further notes.", "HSE06": 0.59, "r²SCAN": 0.59}, {"member": "(-1/-2)", "note": "Its own record has further notes.", "HSE06": 0.77, "DD-r²SCAN": 0.8, "HISS": 0.83, "r²SCAN": 0.72}]}, {"quantity": "the classical barrier to capturing an electron, in eV, where the level is in the gap and the curves give one under 2.5", "methods_and_checks": ["DFT, in supercells of 120 to 224 sites, with the screened hybrid HSE06, r²SCAN with 1/ε∞ of exact exchange (DD-r²SCAN), the middle-range hybrid HISS and plain r²SCAN. Each has its own band edges and its own curves, along the line between the two charges' minima. A small v is a vacancy. These missed their lab check: half of 16 in HSE06 were 0.12 to 2.3 eV where the measured activation energy is under 0.09, so a high one doesn't show that the real capture is slow."], "members": [{"member": "(+2/+1)", "note": "HSE06's is over 2.5. r²SCAN's rests on an extended curve."}, {"member": "(+1/0)"}, {"member": "(0/-1)", "note": "Its own record has further notes. HSE06's, DD-r²SCAN's, HISS's and r²SCAN's rest on an extended curve.", "HSE06": 0.02, "DD-r²SCAN": 0.07, "r²SCAN": 0.01}, {"member": "(-1/-2)", "note": "Its own record has further notes.", "DD-r²SCAN": 0.07, "HISS": 0.02}]}, {"quantity": "the classical barrier to capturing a hole, in eV, where the level is in the gap and the curves give one under 2.5", "methods_and_checks": ["DFT, in supercells of 120 to 224 sites, with the screened hybrid HSE06, r²SCAN with 1/ε∞ of exact exchange (DD-r²SCAN), the middle-range hybrid HISS and plain r²SCAN. Each has its own band edges and its own curves, along the line between the two charges' minima. A small v is a vacancy. These missed their lab check: half of 16 in HSE06 were 0.12 to 2.3 eV where the measured activation energy is under 0.09, so a high one doesn't show that the real capture is slow."], "members": [{"member": "(+2/+1)", "HSE06": 0.0, "DD-r²SCAN": 0.0, "HISS": 0.0, "r²SCAN": 0.07}, {"member": "(+1/0)", "note": "HSE06's, DD-r²SCAN's, HISS's and r²SCAN's rest on an extended curve.", "r²SCAN": 0.02}, {"member": "(0/-1)", "note": "Its own record has further notes."}, {"member": "(-1/-2)", "note": "Its own record has further notes. HSE06's and HISS's rest on an extended curve."}]}]}